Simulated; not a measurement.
{"formula": "Rb2TbBiSe4", "space_group": "P2/m", "property": "refractive index and optical absorption", "method": {"name": "r²SCAN+rVV10 by independent particles, moved to HSE06's gap, without excitons, local fields, phonons or spin–orbit coupling", "program": "our DFT code", "known_error": "We have no test with 4f electrons held in the core, and in our tests on 54 other crystals with direct gaps over 1.2 eV, it missed the refractive index measured below the gap by 3% on average."}, "notes": ["The onsets share the error of HSE06's gap. In our tests on 56 compounds of Tl, Pb or Bi, HSE06 without spin–orbit coupling missed the measured gap by 0.5 eV on average, and was usually too wide.", "Coordinates of k are in the reciprocal axes of the conventional cell.", "The remaining notes are on the crystal's structure and ground state.", "Tb is calculated as trivalent, with its 4f electrons held in the core, so their moment and levels are left out. Its PAW file is pslibrary's, regenerated with an added f projector that was set by agreement with VASP.", "Without spin–orbit coupling, the gap in r²SCAN+rVV10 of a compound of Pb, Bi or Po can be far wider than the real one, as it is in PbTe and Bi₂Te₃."], "values": {"refractive_index_at_long_wavelengths": 2.58, "electronic_permittivity": 6.68, "refractive_index_at_589_nm": 2.86, "refractive_index_at_589_nm_by_polarisation": {"nearly perpendicular to the ab plane": 2.63, "at 5° from a": 2.96, "along b": 2.98}, "birefringence_at_long_wavelengths": 0.218, "birefringence_at_589_nm": 0.349, "abbe_number": null, "onset_of_direct_absorption_at_1_per_μm_eV": 2.72, "onset_above_band_gap_eV": 0.3, "onset_of_direct_absorption_at_10_per_μm_eV": 3.19, "direct_absorption_at_589_nm_per_μm": 0, "efficiency_of_an_ideal_solar_cell_0.5_μm_thick_by_direct_absorption_percent": 8.1}, "structure": {"cell": {"a": 7.394, "b": 4.243, "c": 8.263, "beta": 107.12}, "sites": [["Rb", "1a", 0, 0, 0], ["Rb", "1e", 0.5, 0.5, 0], ["Tb", "1f", 0, 0.5, 0.5], ["Bi", "1g", 0.5, 0, 0.5], ["Se", "2m", 0.2275, 0, 0.6994], ["Se", "2n", 0.2595, 0.5, 0.2972]], "relaxed_in": "r²SCAN+rVV10", "starting_structure": "a calculated one from the Alexandria database"}, "ground_state": {"method": "r²SCAN+rVV10", "program": "our DFT code", "energy_above_hull_meV_per_atom": 0, "magnetic_order_without_4f_moments": "none"}, "notes_on_the_results": {"notes": ["Every transition is moved up by 0.31 eV, which makes the least direct gap 2.56 eV, as in HSE06. The band gap in HSE06 is 2.43 eV, and without phonons nothing is absorbed between the two.", "The transition across r²SCAN+rVV10's least direct gap, at the zone-boundary point k = (0.5, 0, 0), is allowed: its Kane energy 2|p|²/m is 1.62 eV, as a mean over polarisations.", "Some polarisation reaches 1 per μm at 2.59 eV, and at 3.02 eV all of them do, a spread of 0.43 eV. The first polarisation lies perpendicular to the bc plane and the last at 17° from c, 74° apart.", "Up to 10 eV, the mean ε₂, smoothed by 0.1 eV, has peaks of 13 at 3.7 eV and 5.3 at 6.5 eV.", "The mean index rises by 0.2957 from 656 to 486 nm, for an Abbe number of 6.3, which doesn't count, since the crystal absorbs at or near those wavelengths.", "Sunlight (AM1.5G) offers 7.2 mA/cm² above the band gap of 2.43 eV, of which a film 500 nm thick on a mirror, with no reflection at its front, absorbs 4.1 by direct transitions. With only the radiative loss of a perfect absorber with that gap, a film's efficiency would be 8.1%.", "With Bi, spin–orbit coupling could lower the edge by anything from almost nothing to about 1.2 eV, and no value from this spectrum is corrected for that. If p, d or f levels of Bi form a band edge, spin–orbit coupling mixes them, which can shrink the spread between polarisations. The 4f electrons of Tb are held in the core, so every transition from or to them is missing, and the real crystal can absorb light below these onsets."]}, "run_times": {"this_property": ["Our DFT code, HSE06 single point with band energies (8 atoms, 48 k-points, bands at 6 k-points): 2.1 min on 16 vCPUs (Intel Xeon).", "Our DFT code, r²SCAN+rVV10 single point with independent-particle optics (8 atoms, 72 k-points, 36-point k-mesh for the optics, 103 bands, k·p interpolation between the k-points): 86 s on 4 vCPUs (Intel Xeon).", "Our DFT code, r²SCAN+rVV10 single point with independent-particle optics (8 atoms, 72 k-points, 1 k-point for the optics, 21 empty bands): 47 s on 4 vCPUs (Intel Xeon).", "Together these used 42 vCPU-minutes."]}}